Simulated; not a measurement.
{"formula": "MgMnB2O5", "space_group": "P-1", "property": "magnetic ground state among collinear orders", "method": {"name": "r²SCAN+U (U = 1.7 eV on Mn)", "program": "dft", "known_error": "On oxides and halides with a U in our tests, it told rightly whether a magnet has a net moment or is an antiferromagnet in 158 of 184, missed measured ordered moments by 0.3 μB on average, and gave an order to 10 of 11 that really have none. Its competing phases and elements may have used one too. Put on one zero, their energies agreed within 0.13 meV per atom in nine of ten, but about one magnetic run in fifty ended in another state."}, "notes": ["The moments are spins alone, and a site's is that within a sphere whose radius is about 0.4 of its atom's shortest bond.", "In our tests on oxides of divalent Mn or Ni, the gap in r²SCAN with a U was mostly too narrow, by up to 1.8 eV."], "caution": "Some of these results are doubtful; see the notes after them.", "values": {"magnetic_order": "antiferromagnetic", "kind_of_order_is_decided_in_this_method": true, "net_moment_μB_per_formula_unit": 0.0, "site_moments_μB": {"Mn": [4.14, -4.14]}, "list_of_orders": [{"order": "the ground state's order (spins opposed in all of the Mn–Mn pairs at 3.19 Å, all at 4.09 Å, all at 4.43 Å, all at 6.83 Å and none at 6.85 Å)", "energy_meV_per_magnetic_atom": -13.6}, {"order": "spins opposed in all of the Mn–Mn pairs at 3.19 Å, all at 4.09 Å, all at 4.43 Å, none at 6.83 Å and none at 6.85 Å", "energy_meV_per_magnetic_atom": -13.6}, {"order": "spins opposed in all of the Mn–Mn pairs at 3.19 Å, none at 4.09 Å, none at 4.43 Å, all at 6.83 Å and none at 6.85 Å", "energy_meV_per_magnetic_atom": -13.5}, {"order": "spins opposed in all of the Mn–Mn pairs at 3.19 Å, none at 4.09 Å, none at 4.43 Å, none at 6.83 Å and none at 6.85 Å", "energy_meV_per_magnetic_atom": -13.5}, {"order": "parallel spins", "energy_meV_per_magnetic_atom": 0}]}, "structure": {"cell": {"a": 3.18, "b": 6.181, "c": 9.411, "alpha": 104.24, "beta": 89.98, "gamma": 92.13}, "sites": [["Mg", "2i", 0.2316, 0.3699, 0.0987], ["Mn", "2i", 0.2527, 0.7826, 0.6375], ["B", "2i", 0.3168, 0.3196, 0.6536], ["B", "2i", 0.3256, 0.8793, 0.165], ["O", "2i", 0.2117, 0.0905, 0.174], ["O", "2i", 0.2432, 0.2822, 0.5085], ["O", "2i", 0.2644, 0.52, 0.7512], ["O", "2i", 0.2645, 0.6953, 0.0519], ["O", "2i", 0.4681, 0.1407, 0.7044]], "relaxed_in": "r²SCAN+U (U = 1.7 eV on Mn)", "starting_structure": "a calculated one from the Materials Project"}, "ground_state": {"method": "r²SCAN+U", "program": "dft", "energy_above_hull_meV_per_atom": 0}, "notes_on_the_results": {"notes": ["By their coarse meshes of k-points, the list's energies can be several meV off.", "Spins are opposed in all of the Mn–Mn pairs at 3.18 Å and in all at 4.08 Å. The spins form alternating (110) layers, 2.8 Å apart.", "This is the lowest state found from 17 collinear starts. The list's distances and energies, per Mn, are from rougher runs with fewer k-points, on the structure relaxed from parallel spins. With the two compared states relaxed and with the full k-points, this state lies 14.4 meV per Mn below parallel spins. The list leaves out further states, from −13.4 up."]}}